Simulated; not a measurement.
{"material": "monolayer ZrNCl on RuAl(110)", "family": "contacts to monolayer semiconductors", "design": {"channel": "ZrNCl", "contact": "RuAl", "face": null}, "system": "monolayer ZrNCl on RuAl(110)", "channel": "ZrNCl", "contact": "RuAl", "contact_structure": "B2", "contact_face": "(110)", "method": "One unstrained sheet on a slab of the contact, relaxed in r²SCAN+rVV10 by our DFT code, with 0.1 eV of Gaussian smearing, from a structure that the learned potential PET-MAD had chosen and relaxed. The free sheet's HSE06 band edges, with spin–orbit shifts from r²SCAN in VASP, are placed by the electrostatic potential at the sheet's innermost atoms. The values are the cells' weighted mean.", "check_against_measurements": {"summary": "Against published spectra of 18 monolayers on clean conductors (such as those of Bruix et al.), hole barriers were 0.20 eV off (root mean square, and 0.64 at worst), and the change from one channel to another 0.13 eV off, while three monolayer transistors' electron barriers (Xing et al. and Liu et al.) were 0.16 to 0.63 eV under the calculated ones. The change from one contact to another is much less sure: in those spectra it was 0.23 eV off, no better than predicting no change (0.20), and in devices, mostly of thicker flakes that were calculated as one sheet, it was 0.34 eV off against 0.42, a gain that rests on one laboratory's series, with only 5 of 14 large calculated changes measured at half their size or more. One more measured contact gave no result, as its relaxation didn't settle. A later comparison, with one spectrum each of MoSSe, WSSe, PtTe₂, phosphorene, arsenene and PbI₂ (such as that of Sakano et al.), was worse: their hole barriers were 0.38 eV off (0.73 for phosphorene), and a change of channel 0.41 eV, against 0.73 for predicting none. Beyond those, only the dichalcogenides of Mo and W, PtSe₂, InSe and GaSe were compared. The other properties, the metallic compounds and most of the other contacts weren't.", "properties": {"electron barrier": {"bar": "missed, with an error of 0.23 eV in a change of contact in spectra, against 0.20 for predicting no change, though it met the bar in devices and, over all the spectra, for a change of channel", "least_change_taken_as_resolved": "0.45 eV"}, "hole barrier": {"bar": "missed, with an error of 0.23 eV in a change of contact in spectra, against 0.20 for predicting no change, though it met the bar in devices and, over all the spectra, for a change of channel", "least_change_taken_as_resolved": "0.45 eV"}}, "failed": {"a barrier's change between two contacts, against spectra": "an error in a change of 0.23 eV, against a bar of 0.40 and 0.20 for predicting no change, though it beat that against devices"}}, "limits": "This is an ideal, clean and static contact to an undoped sheet, unlike a metal that is evaporated straight onto one. The free sheet's edges are moved rigidly, which leaves out the contact's screening of the gap and the mixing of their states. Barriers read from transistors can be far lower. Only pure Fe, Co and Ni have spin, and no charge density wave is looked for, though a contact's free top layer can relax into one. The sheet can shift one thin slab's work function by up to about 0.3 eV.", "definitions": "The electron barrier is the sheet's conduction edge less the Fermi level, and the hole barrier the Fermi level less its valence edge. The spacing is between the two facing planes of atoms. The work of separation parts the two without letting either relax.", "free_sheet": {"structure": "β", "lattice_A": [3.604, 3.604], "ionisation_energy_eV": 7.379, "electron_affinity_eV": 4.498}, "values": {"electron_barrier_eV": 0.167, "hole_barrier_eV": 2.714, "work_function_of_slab_underside_eV": 4.831, "vacuum_level_change_on_adding_sheet_eV": -0.106, "rigid_work_of_separation_J_per_m2": 0.37, "spacing_between_outer_planes_A": 3.105}, "cells": [{"contact_thickness": "5 planes", "contact_strains": [0.0345, -0.0358], "area_A2": 112.46, "weight": 0.5, "values": {"electron_barrier_eV": 0.16, "hole_barrier_eV": 2.721, "work_function_of_slab_underside_eV": 4.832, "vacuum_level_change_on_adding_sheet_eV": -0.113, "rigid_work_of_separation_J_per_m2": 0.371, "spacing_between_outer_planes_A": 3.087}, "largest_force_eV_per_A": 0.015, "structure_from_learned_potential": {"cell_A": [[-1.802, 9.363, 0.0], [-10.811, -6.242, 0.0], [0.0, 0.0, 31.564]], "symbols": ["Zr", "Zr", "N", "N", "Cl", "Cl", "Zr", "Zr", "N", "N", "Cl", "Cl", "Zr", "Zr", "N", "N", "Cl", "Cl", "Zr", "Zr", "N", "N", "Cl", "Cl", "Zr", "Zr", "N", "N", "Cl", "Cl", "Zr", "Zr", "N", "N", "Cl", "Cl", "Zr", "Zr", "N", "N", "Cl", "Cl", "Zr", "Zr", "N", "N", "Cl", "Cl", "Zr", "Zr", "N", "N", "Cl", "Cl", "Zr", "Zr", "N", "N", "Cl", "Cl", "Ru", "Ru", "Ru", "Ru", "Ru", "Ru", "Ru", "Ru", "Ru", "Al", "Al", "Al", "Al", "Al", "Al", "Al", "Al", "Al", "Ru", "Ru", "Ru", "Ru", "Ru", "Ru", "Ru", "Ru", "Ru", "Al", "Al", "Al", "Al", "Al", "Al", "Al", "Al", "Al", "Ru", "Ru", "Ru", "Ru", "Ru", "Ru", "Ru", "Ru", "Ru", "Al", "Al", "Al", "Al", "Al", "Al", "Al", "Al", "Al", "Ru", "Ru", "Ru", "Ru", "Ru", "Ru", "Ru", "Ru", "Ru", "Al", "Al", "Al", "Al", "Al", "Al", "Al", "Al", "Al", "Ru", "Ru", "Ru", "Ru", "Ru", "Ru", "Ru", "Ru", "Ru", "Al", "Al", "Al", "Al", "Al", "Al", "Al", "Al", "Al"], "positions_A": [[-17.101, -1.158, 22.736], [-15.281, -0.143, 20.129], [-17.093, -1.148, 20.514], [-15.296, -0.139, 22.281], [-17.111, 0.902, 24.545], [-17.184, 1.025, 18.155], [-18.9, 1.952, 22.748], [-17.108, 3.0, 20.145], [-18.905, 1.955, 20.562], [-17.097, 2.989, 22.288], [-18.902, 4.043, 24.547], [-18.914, 4.065, 18.327], [-13.498, -1.179, 22.764], [-11.69, -0.153, 20.163], [-13.493, -1.182, 20.572], [-11.695, -0.144, 22.308], [-13.511, 0.899, 24.559], [-13.496, 0.792, 18.172], [-15.305, 1.938, 22.748], [-13.51, 2.978, 20.148], [-15.306, 1.926, 20.53], [-13.511, 2.972, 22.293], [-15.307, 4.017, 24.557], [-15.351, 4.033, 18.297], [-17.105, 5.075, 22.756], [-15.293, 6.1, 20.163], [-17.108, 5.084, 20.571], [-15.295, 6.1, 22.306], [-17.114, 7.153, 24.553], [-16.998, 7.128, 18.221], [-11.709, 1.936, 22.759], [-9.923, 2.976, 20.145], [-11.721, 1.924, 20.557], [-9.918, 2.981, 22.284], [-11.703, 4.019, 24.555], [-11.774, 3.933, 18.231], [-13.496, 5.056, 22.765], [-11.7, 6.11, 20.166], [-13.492, 5.048, 20.573], [-11.691, 6.103, 22.3], [-13.495, 7.139, 24.564], [-13.457, 7.124, 18.342], [-8.096, 1.972, 22.748], [-6.287, 3.005, 20.14], [-8.101, 1.988, 20.546], [-6.294, 3.011, 22.28], [-8.105, 4.033, 24.544], [-8.019, 4.159, 18.158], [-9.893, 5.063, 22.744], [-8.103, 6.123, 20.123], [-9.898, 5.05, 20.532], [-8.098, 6.107, 22.272], [-9.887, 7.151, 24.549], [-9.928, 7.174, 18.314], [-11.687, 8.193, 22.768], [-9.894, 9.247, 20.164], [-11.684, 8.19, 20.589], [-9.887, 9.255, 22.296], [-11.696, 10.275, 24.557], [-11.681, 10.262, 18.295], [-2.592, 6.63, 15.548], [-7.631, 4.786, 15.525], [-3.418, 3.821, 15.496], [-8.416, 2.038, 15.423], [-4.196, 1.04, 15.464], [0.031, 0.065, 15.48], [-9.207, -0.697, 15.445], [-4.992, -1.757, 15.537], [-10.004, -3.442, 15.426], [-2.494, -0.865, 15.372], [-7.464, -2.614, 15.397], [-5.112, 5.718, 15.376], [-10.098, 3.987, 15.362], [-5.903, 2.936, 15.362], [-1.711, 1.929, 15.373], [-10.942, 1.218, 15.382], [-6.683, 0.14, 15.391], [-0.932, 4.706, 15.399], [-4.705, 7.109, 13.322], [-7.908, -3.988, 13.322], [-5.506, 4.334, 13.322], [-10.511, 2.601, 13.322], [-6.306, 1.56, 13.322], [-2.102, 0.52, 13.322], [-11.312, -0.173, 13.322], [-7.107, -1.214, 13.322], [-1.301, 3.294, 13.322], [-4.605, -0.347, 13.366], [-9.61, -2.081, 13.366], [-5.406, -3.121, 13.366], [-10.41, -4.855, 13.366], [-8.008, 3.468, 13.366], [-3.804, 2.427, 13.366], [-2.202, 7.976, 13.366], [-8.809, 0.694, 13.366], [-3.003, 5.201, 13.366], [-5.005, -1.734, 11.232], [-10.01, -3.468, 11.232], [-7.608, 4.855, 11.232], [0.0, 0.0, 11.232], [-8.408, 2.081, 11.232], [-4.204, 1.04, 11.232], [-2.603, 6.588, 11.232], [-9.209, -0.694, 11.232], [-3.403, 3.814, 11.232], [-6.707, 0.173, 11.214], [-0.901, 4.681, 11.214], [-7.508, -2.601, 11.214], [-1.702, 1.907, 11.214], [-10.11, 3.988, 11.214], [-5.906, 2.948, 11.214], [-2.502, -0.867, 11.214], [-10.911, 1.214, 11.214], [-5.105, 5.722, 11.214], [-7.107, -1.214, 9.111], [-1.301, 3.294, 9.111], [-7.908, -3.988, 9.111], [-2.102, 0.52, 9.111], [-10.511, 2.601, 9.111], [-6.306, 1.56, 9.111], [-4.705, 7.109, 9.111], [-11.312, -0.173, 9.111], [-5.506, 4.334, 9.111], [-8.809, 0.694, 9.104], [-3.003, 5.201, 9.104], [-9.61, -2.081, 9.104], [-3.804, 2.427, 9.104], [-10.41, -4.855, 9.104], [-8.008, 3.468, 9.104], [-4.605, -0.347, 9.104], [-2.202, 7.976, 9.104], [-7.207, 6.242, 9.104], [-9.209, -0.694, 7.011], [-3.403, 3.814, 7.011], [-10.01, -3.468, 7.011], [-4.204, 1.04, 7.011], [0.0, 0.0, 7.011], [-8.408, 2.081, 7.011], [-5.005, -1.734, 7.011], [-2.603, 6.588, 7.011], [-7.608, 4.855, 7.011], [-10.911, 1.214, 7.0], [-5.105, 5.722, 7.0], [-0.901, 4.681, 7.0], [-5.906, 2.948, 7.0], [-1.702, 1.907, 7.0], [-10.11, 3.988, 7.0], [-6.707, 0.173, 7.0], [-2.502, -0.867, 7.0], [-7.508, -2.601, 7.0]]}, "structure_after_dft": {"cell_A": [[-1.802, 9.363, 0.0], [-10.811, -6.242, 0.0], [0.0, 0.0, 31.564]], "symbols": ["Zr", "Zr", "N", "N", "Cl", "Cl", "Zr", "Zr", "N", "N", "Cl", "Cl", "Zr", "Zr", "N", "N", "Cl", "Cl", "Zr", "Zr", "N", "N", "Cl", "Cl", "Zr", "Zr", "N", "N", "Cl", "Cl", "Zr", "Zr", "N", "N", "Cl", "Cl", "Zr", "Zr", "N", "N", "Cl", "Cl", "Zr", "Zr", "N", "N", "Cl", "Cl", "Zr", "Zr", "N", "N", "Cl", "Cl", "Zr", "Zr", "N", "N", "Cl", "Cl", "Ru", "Ru", "Ru", "Ru", "Ru", "Ru", "Ru", "Ru", "Ru", "Al", "Al", "Al", "Al", "Al", "Al", "Al", "Al", "Al", "Ru", "Ru", "Ru", "Ru", "Ru", "Ru", "Ru", "Ru", "Ru", "Al", "Al", "Al", "Al", "Al", "Al", "Al", "Al", "Al", "Ru", "Ru", "Ru", "Ru", "Ru", "Ru", "Ru", "Ru", "Ru", "Al", "Al", "Al", "Al", "Al", "Al", "Al", "Al", "Al", "Ru", "Ru", "Ru", "Ru", "Ru", "Ru", "Ru", "Ru", "Ru", "Al", "Al", "Al", "Al", "Al", "Al", "Al", "Al", "Al", "Ru", "Ru", "Ru", "Ru", "Ru", "Ru", "Ru", "Ru", "Ru", "Al", "Al", "Al", "Al", "Al", "Al", "Al", "Al", "Al"], "positions_A": [[-17.105, -1.164, 22.859], [-15.298, -0.133, 20.242], [-17.102, -1.159, 20.672], [-15.304, -0.13, 22.407], [-17.105, 0.909, 24.668], [-17.146, 0.953, 18.365], [-18.905, 1.951, 22.867], [-17.109, 2.996, 20.256], [-18.907, 1.952, 20.696], [-17.102, 2.991, 22.414], [-18.904, 4.037, 24.672], [-18.909, 4.045, 18.457], [-13.504, -1.168, 22.87], [-11.697, -0.136, 20.263], [-13.501, -1.168, 20.697], [-11.701, -0.13, 22.422], [-13.508, 0.912, 24.672], [-13.498, 0.861, 18.357], [-15.305, 1.947, 22.86], [-13.506, 2.991, 20.252], [-15.304, 1.942, 20.672], [-13.507, 2.986, 22.411], [-15.304, 4.027, 24.672], [-15.328, 4.04, 18.438], [-17.107, 5.074, 22.87], [-15.304, 6.112, 20.268], [-17.108, 5.078, 20.701], [-15.303, 6.113, 22.423], [-17.11, 7.158, 24.672], [-17.068, 7.144, 18.411], [-11.705, 1.949, 22.866], [-9.906, 2.989, 20.256], [-11.709, 1.944, 20.685], [-9.906, 2.99, 22.412], [-11.703, 4.027, 24.673], [-11.727, 4.012, 18.413], [-13.504, 5.067, 22.872], [-11.703, 6.113, 20.27], [-13.503, 5.065, 20.7], [-11.7, 6.109, 22.423], [-13.502, 7.152, 24.677], [-13.487, 7.142, 18.46], [-8.098, 1.959, 22.868], [-6.294, 2.998, 20.257], [-8.098, 1.964, 20.693], [-6.296, 3.001, 22.414], [-8.1, 4.035, 24.669], [-8.079, 4.062, 18.39], [-9.898, 5.07, 22.865], [-8.102, 6.117, 20.249], [-9.9, 5.066, 20.686], [-8.098, 6.111, 22.409], [-9.894, 7.151, 24.673], [-9.919, 7.165, 18.451], [-11.7, 8.194, 22.876], [-9.898, 9.239, 20.272], [-11.698, 8.193, 20.71], [-9.896, 9.241, 22.424], [-11.701, 10.278, 24.675], [-11.683, 10.264, 18.44], [-2.602, 6.614, 15.401], [-7.614, 4.82, 15.369], [-3.41, 3.814, 15.361], [-8.411, 2.061, 15.332], [-4.201, 1.041, 15.346], [0.006, 0.03, 15.349], [-9.21, -0.698, 15.334], [-5.0, -1.748, 15.392], [-10.008, -3.451, 15.331], [-2.504, -0.864, 15.3], [-7.485, -2.609, 15.313], [-5.104, 5.72, 15.302], [-10.109, 3.987, 15.297], [-5.901, 2.939, 15.298], [-1.709, 1.918, 15.303], [-10.925, 1.218, 15.305], [-6.689, 0.158, 15.312], [-0.925, 4.695, 15.315], [-4.705, 7.109, 13.223], [-7.908, -3.988, 13.223], [-5.506, 4.334, 13.223], [-10.511, 2.601, 13.223], [-6.306, 1.56, 13.223], [-2.102, 0.52, 13.223], [-11.312, -0.173, 13.223], [-7.107, -1.214, 13.223], [-1.301, 3.294, 13.223], [-4.605, -0.347, 13.254], [-9.61, -2.081, 13.254], [-5.406, -3.121, 13.254], [-10.41, -4.855, 13.254], [-8.008, 3.468, 13.254], [-3.804, 2.427, 13.254], [-2.202, 7.976, 13.254], [-8.809, 0.694, 13.254], [-3.003, 5.201, 13.254], [-5.005, -1.734, 11.142], [-10.01, -3.468, 11.142], [-7.608, 4.855, 11.142], [0.0, 0.0, 11.142], [-8.408, 2.081, 11.142], [-4.204, 1.04, 11.142], [-2.603, 6.588, 11.142], [-9.209, -0.694, 11.142], [-3.403, 3.814, 11.142], [-6.707, 0.173, 11.117], [-0.901, 4.681, 11.117], [-7.508, -2.601, 11.117], [-1.702, 1.907, 11.117], [-10.11, 3.988, 11.117], [-5.906, 2.948, 11.117], [-2.502, -0.867, 11.117], [-10.911, 1.214, 11.117], [-5.105, 5.722, 11.117], [-7.107, -1.214, 9.015], [-1.301, 3.294, 9.015], [-7.908, -3.988, 9.015], [-2.102, 0.52, 9.015], [-10.511, 2.601, 9.015], [-6.306, 1.56, 9.015], [-4.705, 7.109, 9.015], [-11.312, -0.173, 9.015], [-5.506, 4.334, 9.015], [-8.809, 0.694, 9.04], [-3.003, 5.201, 9.04], [-9.61, -2.081, 9.04], [-3.804, 2.427, 9.04], [-10.41, -4.855, 9.04], [-8.008, 3.468, 9.04], [-4.605, -0.347, 9.04], [-2.202, 7.976, 9.04], [-7.207, 6.242, 9.04], [-9.209, -0.694, 6.934], [-3.403, 3.814, 6.934], [-10.01, -3.468, 6.934], [-4.204, 1.04, 6.934], [0.0, 0.0, 6.934], [-8.408, 2.081, 6.934], [-5.005, -1.734, 6.934], [-2.603, 6.588, 6.934], [-7.608, 4.855, 6.934], [-10.911, 1.214, 6.904], [-5.105, 5.722, 6.904], [-0.901, 4.681, 6.904], [-5.906, 2.948, 6.904], [-1.702, 1.907, 6.904], [-10.11, 3.988, 6.904], [-6.707, 0.173, 6.904], [-2.502, -0.867, 6.904], [-7.508, -2.601, 6.904]]}}, {"contact_thickness": "6 planes", "contact_strains": [0.0345, -0.0358], "area_A2": 112.46, "weight": 0.5, "values": {"electron_barrier_eV": 0.173, "hole_barrier_eV": 2.708, "work_function_of_slab_underside_eV": 4.829, "vacuum_level_change_on_adding_sheet_eV": -0.099, "rigid_work_of_separation_J_per_m2": 0.369, "spacing_between_outer_planes_A": 3.123}, "largest_force_eV_per_A": 0.01, "structure_from_learned_potential": {"cell_A": [[-1.802, 9.363, 0.0], [-10.811, -6.242, 0.0], [0.0, 0.0, 33.68]], "symbols": ["Zr", "Zr", "N", "N", "Cl", "Cl", "Zr", "Zr", "N", "N", "Cl", "Cl", "Zr", "Zr", "N", "N", "Cl", "Cl", "Zr", "Zr", "N", "N", "Cl", "Cl", "Zr", "Zr", "N", "N", "Cl", "Cl", "Zr", "Zr", "N", "N", "Cl", "Cl", "Zr", "Zr", "N", "N", "Cl", "Cl", "Zr", "Zr", "N", "N", "Cl", "Cl", "Zr", "Zr", "N", "N", "Cl", "Cl", "Zr", "Zr", "N", "N", "Cl", "Cl", "Ru", "Ru", "Ru", "Ru", "Ru", "Ru", "Ru", "Ru", "Ru", "Al", "Al", "Al", "Al", "Al", "Al", "Al", "Al", "Al", "Ru", "Ru", "Ru", "Ru", "Ru", "Ru", "Ru", "Ru", "Ru", "Al", "Al", "Al", "Al", "Al", "Al", "Al", "Al", "Al", "Ru", "Ru", "Ru", "Ru", "Ru", "Ru", "Ru", "Ru", "Ru", "Al", "Al", "Al", "Al", "Al", "Al", "Al", "Al", "Al", "Ru", "Ru", "Ru", "Ru", "Ru", "Ru", "Ru", "Ru", "Ru", "Al", "Al", "Al", "Al", "Al", "Al", "Al", "Al", "Al", "Ru", "Ru", "Ru", "Ru", "Ru", "Ru", "Ru", "Ru", "Ru", "Al", "Al", "Al", "Al", "Al", "Al", "Al", "Al", "Al", "Ru", "Ru", "Ru", "Ru", "Ru", "Ru", "Ru", "Ru", "Ru", "Al", "Al", "Al", "Al", "Al", "Al", "Al", "Al", "Al"], "positions_A": [[-17.103, -1.163, 24.852], [-15.283, -0.149, 22.244], [-17.095, -1.153, 22.63], [-15.298, -0.145, 24.397], [-17.113, 0.896, 26.66], [-17.186, 1.02, 20.271], [-18.903, 1.947, 24.863], [-17.111, 2.994, 22.26], [-18.907, 1.949, 22.676], [-17.099, 2.984, 24.403], [-18.904, 4.038, 26.663], [-18.916, 4.059, 20.443], [-13.5, -1.185, 24.879], [-11.692, -0.159, 22.278], [-13.495, -1.188, 22.687], [-11.697, -0.15, 24.424], [-13.513, 0.893, 26.675], [-13.498, 0.787, 20.288], [-15.307, 1.932, 24.863], [-13.512, 2.972, 22.263], [-15.309, 1.921, 22.646], [-13.513, 2.967, 24.408], [-15.309, 4.011, 26.673], [-15.354, 4.027, 20.412], [-17.107, 5.069, 24.872], [-15.295, 6.095, 22.278], [-17.11, 5.079, 22.686], [-15.296, 6.094, 24.421], [-17.116, 7.147, 26.668], [-16.999, 7.124, 20.336], [-11.711, 1.93, 24.875], [-9.926, 2.97, 22.261], [-11.723, 1.918, 22.672], [-9.92, 2.976, 24.4], [-11.704, 4.013, 26.671], [-11.778, 3.925, 20.344], [-13.498, 5.05, 24.881], [-11.702, 6.104, 22.282], [-13.494, 5.042, 22.687], [-11.693, 6.097, 24.416], [-13.497, 7.133, 26.68], [-13.459, 7.119, 20.456], [-8.098, 1.966, 24.864], [-6.289, 3.0, 22.255], [-8.103, 1.983, 22.661], [-6.297, 3.005, 24.396], [-8.107, 4.028, 26.659], [-8.021, 4.154, 20.274], [-9.895, 5.058, 24.86], [-8.105, 6.117, 22.238], [-9.901, 5.044, 22.646], [-8.101, 6.101, 24.387], [-9.889, 7.146, 26.664], [-9.93, 7.168, 20.429], [-11.689, 8.187, 24.883], [-9.896, 9.242, 22.28], [-11.685, 8.184, 22.704], [-9.889, 9.25, 24.412], [-11.698, 10.27, 26.673], [-11.683, 10.256, 20.41], [-2.592, 6.63, 17.665], [-7.632, 4.787, 17.642], [-3.418, 3.82, 17.613], [-8.416, 2.038, 17.542], [-4.196, 1.04, 17.583], [0.032, 0.065, 17.599], [-9.207, -0.696, 17.564], [-4.992, -1.758, 17.655], [-10.004, -3.442, 17.544], [-2.493, -0.865, 17.487], [-7.465, -2.614, 17.511], [-5.112, 5.718, 17.49], [-10.099, 3.987, 17.475], [-5.903, 2.935, 17.476], [-1.711, 1.929, 17.486], [-10.942, 1.219, 17.496], [-6.684, 0.14, 17.505], [-0.931, 4.706, 17.513], [-4.705, 7.109, 15.436], [-7.908, -3.988, 15.436], [-5.506, 4.334, 15.436], [-10.511, 2.601, 15.436], [-6.306, 1.56, 15.436], [-2.102, 0.52, 15.436], [-11.312, -0.173, 15.436], [-7.107, -1.214, 15.436], [-1.301, 3.294, 15.436], [-4.605, -0.347, 15.487], [-9.61, -2.081, 15.487], [-5.406, -3.121, 15.487], [-10.41, -4.855, 15.487], [-8.008, 3.468, 15.487], [-3.804, 2.427, 15.487], [-2.202, 7.976, 15.487], [-8.809, 0.694, 15.487], [-3.003, 5.201, 15.487], [-5.005, -1.734, 13.36], [-10.01, -3.468, 13.36], [-7.608, 4.855, 13.36], [0.0, 0.0, 13.36], [-8.408, 2.081, 13.36], [-4.204, 1.04, 13.36], [-2.603, 6.588, 13.36], [-9.209, -0.694, 13.36], [-3.403, 3.814, 13.36], [-6.707, 0.173, 13.319], [-0.901, 4.681, 13.319], [-7.508, -2.601, 13.319], [-1.702, 1.907, 13.319], [-10.11, 3.988, 13.319], [-5.906, 2.948, 13.319], [-2.502, -0.867, 13.319], [-10.911, 1.214, 13.319], [-5.105, 5.722, 13.319], [-7.107, -1.214, 11.204], [-1.301, 3.294, 11.204], [-7.908, -3.988, 11.204], [-2.102, 0.52, 11.204], [-10.511, 2.601, 11.204], [-6.306, 1.56, 11.204], [-4.705, 7.109, 11.204], [-11.312, -0.173, 11.204], [-5.506, 4.334, 11.204], [-8.809, 0.694, 11.236], [-3.003, 5.201, 11.236], [-9.61, -2.081, 11.236], [-3.804, 2.427, 11.236], [-10.41, -4.855, 11.236], [-8.008, 3.468, 11.236], [-4.605, -0.347, 11.236], [-2.202, 7.976, 11.236], [-7.207, 6.242, 11.236], [-9.209, -0.694, 9.117], [-3.403, 3.814, 9.117], [-10.01, -3.468, 9.117], [-4.204, 1.04, 9.117], [0.0, 0.0, 9.117], [-8.408, 2.081, 9.117], [-5.005, -1.734, 9.117], [-2.603, 6.588, 9.117], [-7.608, 4.855, 9.117], [-10.911, 1.214, 9.086], [-5.105, 5.722, 9.086], [-0.901, 4.681, 9.086], [-5.906, 2.948, 9.086], [-1.702, 1.907, 9.086], [-10.11, 3.988, 9.086], [-6.707, 0.173, 9.086], [-2.502, -0.867, 9.086], [-7.508, -2.601, 9.086], [-11.312, -0.173, 7.0], [-5.506, 4.334, 7.0], [-1.301, 3.294, 7.0], [-6.306, 1.56, 7.0], [-2.102, 0.52, 7.0], [-10.511, 2.601, 7.0], [-7.107, -1.214, 7.0], [-4.705, 7.109, 7.0], [-7.908, -3.988, 7.0], [-2.202, 7.976, 7.004], [-5.406, -3.121, 7.004], [-3.003, 5.201, 7.004], [-8.008, 3.468, 7.004], [-3.804, 2.427, 7.004], [-10.41, -4.855, 7.004], [-8.809, 0.694, 7.004], [-4.605, -0.347, 7.004], [-9.61, -2.081, 7.004]]}, "structure_after_dft": {"cell_A": [[-1.802, 9.363, 0.0], [-10.811, -6.242, 0.0], [0.0, 0.0, 33.68]], "symbols": ["Zr", "Zr", "N", "N", "Cl", "Cl", "Zr", "Zr", "N", "N", "Cl", "Cl", "Zr", "Zr", "N", "N", "Cl", "Cl", "Zr", "Zr", "N", "N", "Cl", "Cl", "Zr", "Zr", "N", "N", "Cl", "Cl", "Zr", "Zr", "N", "N", "Cl", "Cl", "Zr", "Zr", "N", "N", "Cl", "Cl", "Zr", "Zr", "N", "N", "Cl", "Cl", "Zr", "Zr", "N", "N", "Cl", "Cl", "Zr", "Zr", "N", "N", "Cl", "Cl", "Ru", "Ru", "Ru", "Ru", "Ru", "Ru", "Ru", "Ru", "Ru", "Al", "Al", "Al", "Al", "Al", "Al", "Al", "Al", "Al", "Ru", "Ru", "Ru", "Ru", "Ru", "Ru", "Ru", "Ru", "Ru", "Al", "Al", "Al", "Al", "Al", "Al", "Al", "Al", "Al", "Ru", "Ru", "Ru", "Ru", "Ru", "Ru", "Ru", "Ru", "Ru", "Al", "Al", "Al", "Al", "Al", "Al", "Al", "Al", "Al", "Ru", "Ru", "Ru", "Ru", "Ru", "Ru", "Ru", "Ru", "Ru", "Al", "Al", "Al", "Al", "Al", "Al", "Al", "Al", "Al", "Ru", "Ru", "Ru", "Ru", "Ru", "Ru", "Ru", "Ru", "Ru", "Al", "Al", "Al", "Al", "Al", "Al", "Al", "Al", "Al", "Ru", "Ru", "Ru", "Ru", "Ru", "Ru", "Ru", "Ru", "Ru", "Al", "Al", "Al", "Al", "Al", "Al", "Al", "Al", "Al"], "positions_A": [[-17.108, -1.169, 25.005], [-15.302, -0.136, 22.39], [-17.104, -1.165, 22.821], [-15.307, -0.134, 24.554], [-17.109, 0.905, 26.814], [-17.145, 0.945, 20.521], [-18.909, 1.947, 25.013], [-17.112, 2.992, 22.403], [-18.911, 1.948, 22.842], [-17.106, 2.987, 24.56], [-18.908, 4.032, 26.818], [-18.912, 4.039, 20.602], [-13.508, -1.173, 25.016], [-11.701, -0.14, 22.41], [-13.505, -1.173, 22.843], [-11.704, -0.135, 24.568], [-13.511, 0.907, 26.818], [-13.501, 0.864, 20.514], [-15.308, 1.943, 25.007], [-13.509, 2.986, 22.399], [-15.308, 1.939, 22.821], [-13.51, 2.982, 24.558], [-15.308, 4.023, 26.818], [-15.33, 4.034, 20.583], [-17.111, 5.07, 25.016], [-15.307, 6.107, 22.413], [-17.112, 5.074, 22.846], [-15.307, 6.108, 24.569], [-17.113, 7.153, 26.818], [-17.071, 7.14, 20.556], [-11.708, 1.944, 25.013], [-9.909, 2.985, 22.403], [-11.711, 1.94, 22.833], [-9.91, 2.985, 24.559], [-11.706, 4.023, 26.819], [-11.726, 4.011, 20.563], [-13.507, 5.062, 25.018], [-11.706, 6.108, 22.415], [-13.507, 5.06, 22.845], [-11.704, 6.104, 24.568], [-13.506, 7.147, 26.823], [-13.492, 7.138, 20.606], [-8.102, 1.954, 25.014], [-6.298, 2.992, 22.403], [-8.102, 1.959, 22.839], [-6.3, 2.996, 24.56], [-8.103, 4.03, 26.816], [-8.08, 4.057, 20.539], [-9.901, 5.066, 25.012], [-8.104, 6.112, 22.396], [-9.902, 5.063, 22.832], [-8.101, 6.107, 24.555], [-9.897, 7.147, 26.819], [-9.921, 7.159, 20.596], [-11.703, 8.189, 25.022], [-9.902, 9.234, 22.418], [-11.702, 8.188, 22.855], [-9.9, 9.236, 24.569], [-11.705, 10.273, 26.821], [-11.688, 10.26, 20.587], [-2.602, 6.61, 17.5], [-7.614, 4.826, 17.474], [-3.41, 3.813, 17.468], [-8.412, 2.063, 17.44], [-4.201, 1.041, 17.453], [0.006, 0.026, 17.456], [-9.21, -0.697, 17.442], [-5.001, -1.746, 17.492], [-10.008, -3.454, 17.439], [-2.503, -0.864, 17.419], [-7.489, -2.608, 17.432], [-5.104, 5.72, 17.42], [-10.108, 3.988, 17.418], [-5.904, 2.94, 17.418], [-1.706, 1.918, 17.422], [-10.924, 1.218, 17.425], [-6.694, 0.16, 17.43], [-0.921, 4.693, 17.433], [-4.705, 7.109, 15.343], [-7.908, -3.988, 15.343], [-5.506, 4.334, 15.343], [-10.511, 2.601, 15.343], [-6.306, 1.56, 15.343], [-2.102, 0.52, 15.343], [-11.312, -0.173, 15.343], [-7.107, -1.214, 15.343], [-1.301, 3.294, 15.343], [-4.605, -0.347, 15.356], [-9.61, -2.081, 15.356], [-5.406, -3.121, 15.356], [-10.41, -4.855, 15.356], [-8.008, 3.468, 15.356], [-3.804, 2.427, 15.356], [-2.202, 7.976, 15.356], [-8.809, 0.694, 15.356], [-3.003, 5.201, 15.356], [-5.005, -1.734, 13.245], [-10.01, -3.468, 13.245], [-7.608, 4.855, 13.245], [0.0, 0.0, 13.245], [-8.408, 2.081, 13.245], [-4.204, 1.04, 13.245], [-2.603, 6.588, 13.245], [-9.209, -0.694, 13.245], [-3.403, 3.814, 13.245], [-6.707, 0.173, 13.242], [-0.901, 4.681, 13.242], [-7.508, -2.601, 13.242], [-1.702, 1.907, 13.242], [-10.11, 3.988, 13.242], [-5.906, 2.948, 13.242], [-2.502, -0.867, 13.242], [-10.911, 1.214, 13.242], [-5.105, 5.722, 13.242], [-7.107, -1.214, 11.128], [-1.301, 3.294, 11.128], [-7.908, -3.988, 11.128], [-2.102, 0.52, 11.128], [-10.511, 2.601, 11.128], [-6.306, 1.56, 11.128], [-4.705, 7.109, 11.128], [-11.312, -0.173, 11.128], [-5.506, 4.334, 11.128], [-8.809, 0.694, 11.124], [-3.003, 5.201, 11.124], [-9.61, -2.081, 11.124], [-3.804, 2.427, 11.124], [-10.41, -4.855, 11.124], [-8.008, 3.468, 11.124], [-4.605, -0.347, 11.124], [-2.202, 7.976, 11.124], [-7.207, 6.242, 11.124], [-9.209, -0.694, 9.017], [-3.403, 3.814, 9.017], [-10.01, -3.468, 9.017], [-4.204, 1.04, 9.017], [0.0, 0.0, 9.017], [-8.408, 2.081, 9.017], [-5.005, -1.734, 9.017], [-2.603, 6.588, 9.017], [-7.608, 4.855, 9.017], [-10.911, 1.214, 9.028], [-5.105, 5.722, 9.028], [-0.901, 4.681, 9.028], [-5.906, 2.948, 9.028], [-1.702, 1.907, 9.028], [-10.11, 3.988, 9.028], [-6.707, 0.173, 9.028], [-2.502, -0.867, 9.028], [-7.508, -2.601, 9.028], [-11.312, -0.173, 6.926], [-5.506, 4.334, 6.926], [-1.301, 3.294, 6.926], [-6.306, 1.56, 6.926], [-2.102, 0.52, 6.926], [-10.511, 2.601, 6.926], [-7.107, -1.214, 6.926], [-4.705, 7.109, 6.926], [-7.908, -3.988, 6.926], [-2.202, 7.976, 6.907], [-5.406, -3.121, 6.907], [-3.003, 5.201, 6.907], [-8.008, 3.468, 6.907], [-3.804, 2.427, 6.907], [-10.41, -4.855, 6.907], [-8.809, 0.694, 6.907], [-4.605, -0.347, 6.907], [-9.61, -2.081, 6.907]]}}], "notes_on_the_results": {"notes": ["in the slab's own method the sheet's conduction edge lies at −0.09 eV from the Fermi level, so with 0.1 eV of smearing electrons enter that band and hold the Fermi level there; the electron barrier uses HSE06's edge with its spin–orbit shift, which lies at +0.26 eV from that one"]}, "run_times": ["starting structure from the learned potential PET-MAD, 2 runs (150 to 168 atoms): 121 to 129 s each on 16 vCPUs (AMD EPYC).", "r²SCAN+rVV10 relaxation in our DFT code, 2 runs (150 to 168 atoms): 736 to 856 s each on 60 vCPUs (AMD EPYC, Intel Xeon).", "r²SCAN+rVV10 single point in our DFT code, 2 runs (150 to 168 atoms): 300 to 313 s each on 60 vCPUs (AMD EPYC).", "r²SCAN+rVV10 single points on the whole and its two parts in our DFT code, 2 runs (150 to 168 atoms): 171 to 249 s each on 60 vCPUs (AMD EPYC)."]}